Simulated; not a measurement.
{"formula": "CaAlSn", "space_group": "P6_3/mmc", "property": "optical response and colour of a metal", "method": {"name": "r²SCAN", "program": "dft", "known_error": "In our tests on 21 metals, its reflectance near 633 nm missed the measured one by 4 percentage points in the median, but by 19 to 28 in copper, TiN and AuAl₂, and in an earlier test by 38 in VN."}, "notes": ["The spectrum is that of independent particles, without local fields or spin–orbit coupling. The free electrons' damping isn't calculated, but taken as 0.1 eV. The transitions between bands are smeared by 0.1 eV, and their lifetimes, which would smooth peaks and dips, are left out.", "A reflectance is a flat surface's at normal incidence, and the colour is that of its mirror reflection in daylight. They and ε are means over polarisations. The film is free-standing and has that mean ε, and the sunlight is AM1.5G. The sphere is far smaller than the wavelength, and a value for a range is a mean over photon energy.", "The lowest plasmon is taken as the first energy at which ε₁ rises through zero with an ε₂ under 2, or under 5 if that zero is sharp. The strongest peak of energy loss can lie far higher. Over 8 eV ε₁ often grazes zero, so the plasmon can be many eV wide, and another zero could have counted. Its energy hasn't been tested against measurement."], "caution": "The crystal's structure or ground state is in some doubt; see the notes after the results.", "values": {"unscreened_plasma_energy_of_free_electrons_eV": 1.84, "least_unscreened_plasma_energy_over_polarisations_eV": 1.52, "polarisation_of_plasmon_and_onset": "across c", "lowest_plasmon_eV": 12.96, "interband_onset_eV": 0.44, "reflectance_percent": {"450 nm": 56, "550 nm": 57, "633 nm": 56, "650 nm": 56}, "permittivity_at_633_nm": {"ε1": 18, "ε2": 31}, "interband_ε2": {"0.5 eV": 1.2, "0.75 eV": 1.1, "1 eV": 4.7, "1.25 eV": 8.0, "1.5 eV": 14, "2 eV": 29, "3 eV": 24, "5 eV": 5.5}, "colour_CIELAB": {"L*": 80, "a*": -1, "b*": 0, "C*": 1}, "sunlight_absorbed_by_an_opaque_piece_percent": 49, "daylight_through_a_10_nm_film_percent": 15, "width_of_hyperbolic_range_eV": 0.0, "absorption_of_a_small_sphere_in_water_um2_per_um3": {"400 to 700 nm": 9.1, "700 to 1350 nm": 1.6}, "mean_interband_ε2_from_800_to_2500_nm": 5.8}, "structure": {"cell": {"a": 4.53, "c": 17.525}, "sites": [["Ca", "2a", 0, 0, 0], ["Ca", "2b", 0, 0, 0.25], ["Al", "4f", "1/3", "2/3", 0.1622], ["Sn", "4f", "1/3", "2/3", 0.6147]], "relaxed_in": "r²SCAN", "starting_structure": "a calculated one from the Alexandria database"}, "ground_state": {"method": "r²SCAN", "program": "dft", "energy_above_hull_meV_per_atom": 11, "magnetic_order": "none"}, "notes_on_the_results": {"notes": ["The free electrons' plasma energy is 1.84 eV (2.0 across c and 1.5 along c). The plasmon is given for light polarised across c, where the crystal conducts best. That polarisation's ε₁ first rises through zero at 0.41 eV, but with an ε₂ of 6.4 that is too damped to count as a plasmon. The lowest zero that is sharp, or has little loss, is the plasmon at 12.96 eV.", "Up to 8 eV, the mean ε₂ of the transitions between bands has a local peak of 29 at 2.0 eV. For light polarised across c, the ε₂ of the transitions between bands first reaches 1 at 0.44 eV. A clear window, in which it stays under 1 just above the plasmon, is looked for only where the plasmon lies under 5 eV.", "At 633 nm, by axis, ε is 22 + 23i across c and 9.5 + 45i along c. Depending on the polarisation, it reflects 52% across c and 64% along c, a contrast of 12 points.", "The absorption of a small sphere of it in water has no strong, clear peak between 0.5 and 5 eV, but rises to 85 μm² per μm³ by 5 eV. The sphere's plasmon needs ε₁ near −3.5 and a small ε₂.", "From 2.08 eV to 2.85 eV, ε₁ is negative for one polarisation and positive for another, and that is the widest of several such stretches. But to count as hyperbolic it has to be larger in size than ε₂ in both, and no such range is 0.05 eV wide. Within that stretch it comes nearest at 2.40 eV, where ε is 13 + 31i across c and −5.2 + 20i along c.", "The remaining notes are on the crystal's structure and ground state.", "Learned potentials relaxed some other structures of this formula and put them higher, and DFT didn't calculate them, so one may still be lower."]}, "run_times": {"this_property": ["r²SCAN single point with independent-particle optics (12 atoms, 300 k-points, 161 bands, k·p interpolation between the k-points): 1.9 min on 4 vCPUs (AMD EPYC)."]}}